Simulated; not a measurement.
{"formula": "TlLuTe2", "space_group": "R-3m", "property": "point defect", "of": {"defect": "Pb on Tl's site"}, "method": {"name": "r²SCAN+rVV10 supercell at one k-point, searched from several starting structures in PBEsol, corrected for its size, and set against HSE06's band edges", "program": "VASP 6.6.1, with our DFT code for the band edges and the permittivity, and pydefect 0.10.1 for the correction"}, "notes": ["Charges from +1 to −1 were calculated, in a supercell of 48 atoms whose images lie 12.1 Å apart. There, at one mean-value k-point, away from Γ, VASP relaxed ten defect structures with PBEsol, and then, with r²SCAN+rVV10, the best at each charge that the defect held. A relaxation stops, often at its first step in the second functional, once it is predicted to gain under 4 meV more in the first or 8 meV in the second, and that gain is counted. One that runs out of steps may have up to 50 meV left. The size correction (after Kumagai and Oba) uses a static permittivity of 19 to 23 by axis.", "Only the nearest neighbours are listed, so longer bonds may be left out.", "The remaining notes are on the crystal's structure and ground state.", "Without spin–orbit coupling, a narrow gap in r²SCAN+rVV10 of a compound of Sb, Te, Hg or Tl can be too wide as well as too narrow.", "With spin–orbit coupling a gap in r²SCAN+rVV10 is usually too narrow, so it needn't be nearer the real one than the gap without."], "caution": "Some of these results are doubtful; see the notes after them.", "structure": {"cell": {"a": 4.336, "c": 24.289}, "sites": [["Tl", "3a", 0, 0, 0], ["Lu", "3b", 0, 0, 0.5], ["Te", "6c", 0, 0, 0.2369]], "relaxed_in": "r²SCAN+rVV10", "starting_structure": "a calculated one from the Materials Project"}, "values": {"host_band_gap_eV": 0.96, "stable_charges": [1, 0], "further_charges_may_be_stable": true, "transition_levels": [{"charges": "+1/0", "above_valence_band_eV": null, "below_conduction_band_eV": null}], "formation_energy_with_fermi_level_at_valence_band_top_eV": {"+1": 0.42, "0": null}, "formation_energy_with_fermi_level_in_mid_gap_eV": 0.91, "growth_for_these_energies": {"favours_the_defect": "most", "chemical_potentials_from_elements_at_0_K_eV": {"Pb": 0.0, "Tl": -0.25}, "in_equilibrium_with": ["elemental Pb", "solid Lu₂Te₃ from the Materials Project", "solid PbTe from the Materials Project"]}, "unpaired_electrons": {"+1": 0, "0": 1}}, "ground_state": {"method": "r²SCAN+rVV10", "program": "our DFT code", "energy_above_hull_meV_per_atom": 0, "magnetic_order": "none"}, "notes_on_the_results": {"notes": ["Aligned by the mean electrostatic potential, HSE06's valence-band top lies 0.07 eV below r²SCAN+rVV10's, and its conduction-band bottom 0.16 eV above r²SCAN+rVV10's, whose gap is 0.73 eV with the supercell's settings. These values leave out spin–orbit coupling, which narrows the ground state's gap by 0.14 eV. Unless it is said below, a deep level stays put while those edges move, so its depth changes by that edge's shift.", "It isn't known whether the defect can turn negative.", "At a charge of +1, it has 6 Te at 3.32 Å, where Tl had 6 Te at 3.43 Å. At a charge of 0 the defect has the localised electron. 43% of its orbital is on one Pb, with 8% on one Te nearby. The Pb's 6 bonds to Te, of 3.32 Å, change by between −0.15 and +0.40 Å. The Pb moves 0.53 Å relative to those neighbours.", "The following capture's numbers are only for information, and aren't settled, since the energy of one of its two charges isn't. At a charge of 0 the defect can capture a hole from the valence-band top, which frees 0.69 eV. The atoms then move, by 11.2 amu^½ Å in mass-weighted distance, and give 0.57 eV to phonons, so the emission peaks at 0.13 eV. Of that relaxation, 0.11 eV is the correction for the cell's size, mostly for the ions' polarisation beyond it. The motion and its forces are only those within the cell. By the forces that set off that motion, the phonons' mean energy is 8 meV, and so the Huang–Rhys factor is 71. That makes the band 0.16 eV wide at half its height in the cold, and 0.41 eV at 300 K. The two states' parabolas cross 0.01 eV up, which is the classical barrier to capture without light. Any error in HSE06's gap passes into these energies.", "Spin–orbit coupling is left out, and could move a level in the 6p shell of Pb by half an eV or more, though hardly one in its 6s shell. At a charge of −1, r²SCAN+rVV10's own state would be stable. It is left out, since this method can't put a further electron's energy on the same footing as the trapped first one's, so the defect may well turn negative.", "These further numbers aren't settled. A state at a charge of −1 isn't counted, since this method can't put a further, loosely held electron on the same footing as the trapped first one. If it is counted, then by r²SCAN+rVV10's own states, at +1 and −1, without the trapped one, (+1/−1) lies 0.24 eV below the conduction-band bottom.", "At a charge of 0 the electron is loosely trapped. In our tests such ones came out up to 1.1 eV deeper than in HSE06, so that charge's energy and levels aren't settled.", "These numbers aren't settled, and are only for information. With the Fermi level at the valence-band top, the formation energy came out at 1.12 eV at a charge of 0. A localised carrier's energy is from an orbital of the distorted cell without it, and moves with its band edge from r²SCAN to HSE06. Counted from the valence-band top, the runs put the level (+1/0) at 0.69 eV."], "on_the_method": {"known_error": "Twenty donors' levels were 0.15 eV from measured ones on average, but the seven deeper than 0.1 eV were 0.4 off and the worst 1.4; formation energies were 0.5 eV off for Schottky and Frenkel pairs, nearly all in halides, and a like calculation of neutral oxygen vacancies was 0.8 eV off."}}, "run_times": {"this_property": ["Our DFT code, r²SCAN single point, 2 runs (4 atoms): 6 s (81 k-points) and 7 s (338 k-points) on 4 vCPUs.", "Our DFT code, r²SCAN single point with band energies, 2 runs (4 atoms, 196 k-points): 7 s (bands at 14 k-points) and 10 s (bands at 99 k-points) on 4 vCPUs.", "Our DFT code, HSE06 single point with band energies (4 atoms, 108 k-points, bands at 3 k-points): 43 s on 16 vCPUs (Intel Xeon).", "Our DFT code, r²SCAN single point with band energies (4 atoms, 196 k-points, bands at 4 k-points): 11 s on 4 vCPUs (Intel Xeon).", "Our DFT code, r²SCAN DFPT Γ-point phonons, permittivity and Born charges with their ground state (4 atoms, 108 k-points, 256-point k-mesh for the density and further k-points of its own for the field's response): 3.2 min on 4 vCPUs (Intel Xeon).", "pydefect, finite-size charge corrections, 12 runs: 2 to 4 s each on 4 vCPUs (AMD EPYC), summing to 28 s.", "Its runs, timed or not, include those on the perfect crystal, and any on an element, but not those behind its hull of competing phases."]}}